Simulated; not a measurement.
{"fragment": "CH2NC(CH3)NC", "formula": "C4H5N2", "face": "Co(0001)", "about": "Part of a network of reactions for the thermal atomic layer deposition of Co on itself. The slab was cut from the crystal at rev-vdW-DF2's lattice (a = 2.478, c = 4.003 Å), and is 6.0 Å thick, with its lowest 50% of atoms held. It's a magnet in rev-vdW-DF2, with up to 1.7 μB on an atom, and the learned potentials that proposed its structures take no spin. In rev-vdW-DF2's tests of this slab with Cl, CO and an adatom, a finer k-mesh than the energies' moved an energy of adsorption by up to 0.02 eV (1.2%), a wider cell (where the site was the same) by 0.01 eV (0.7%), and more held layers by 0.02 eV (0.9%), where the percentages are of those energies' mean size. r²SCAN+rVV10 makes the clean slab a stronger magnet than rev-vdW-DF2 does (1.80 μB an atom against 1.67), and can stand apart on it: counted from CH₄ and H₂, it puts a C atom 0.67 eV higher, against at most 0.13 on the pure metals without spin.", "method": "Plane-wave PAW DFT. rev-vdW-DF2 made the structures and vibrations, from starts that learned potentials proposed, and r²SCAN+rVV10, optB88-vdW and RPBE are single points on those structures. optB88-vdW is close kin to rev-vdW-DF2, so their agreement shows little, and RPBE has no dispersion, so it binds large fragments too weakly. A star marks what is adsorbed. Each fragment is alone in its cell on a clean face, where a film that grows is crowded and rough. Energies are electronic, with no zero-point energy unless they say so. The slab is Co64, with its lowest 32 atoms held, in a cell of 0.85 nm² by 25 Å, with a dipole correction. Its k-mesh is 2×2 shifted for structures and 3×3 shifted for energies, which are extrapolated from a Gaussian smearing of 0.2 eV. Each energy had a search for lower electronic states. rev-vdW-DF2's also tested for a magnet, and the other methods have spin only where it found one. Free molecules and solids were relaxed in rev-vdW-DF2 too, in cells and meshes of their own, and each method has one cutoff for them and the slab. Atoms count as bonded within 1.22 times the sum of their covalent radii plus 0.1 Å, and hollows of different stacking aren't told apart. Wavenumbers are with the slab held still, so by the reduced mass the stretch of a bond to one of its atoms is too low, by up to about half where that atom is much the lighter.", "search": "The learned potential PET-MAD relaxed 112 starts, which were made by docking it at random sites. It then tried 96 changes to the lowest. Another learned potential relaxed 144 more starts. DFT relaxed 5 of the proposed structures.", "known_errors": ["Against 9 binding energies of H, O and small molecules on Ru, Rh and Ir, derived from measurements, the mean absolute error was 0.33 eV (29% of the mean size) in rev-vdW-DF2, 0.49 (43%) in r²SCAN+rVV10, 0.33 (29%) in optB88-vdW and 0.29 (25%) in RPBE. In rev-vdW-DF2, all of them were too strong. RPBE's error is mostly that of NH₃ and two alkanes, which it binds too weakly or not at all. In rev-vdW-DF2, 7 differences between them of over 0.2 eV (0.61 on average) were 25% off, and 100% had the right sign. So rev-vdW-DF2 missed our pass mark (0.2 eV and 25%, with differences under 50% off and 85% right in sign). Trends between faces are barely tested. No measured case had a halogen, a precursor or a large ligand, or was on Mo or a compound.", "A random 75 early fragments were searched again, about three times as hard and from another seed. In rev-vdW-DF2 that found a state over 0.1 eV lower (3% of a mean formation energy) in 6 of them, by at most 0.8 eV. The larger ones among them had had about 50 to 65 starts on PET-MAD, where later ones have 112."], "first_starts_that_became_something_else_on_PET-MAD": {"CH2NC(CH2)NC* + H*": 2, "CHNC(CH3)NC* + H*": 1}, "formation_energy_eV": {"reaction": "4 CH4(g) + 2 NH3(g) → CH2NC(CH3)NC* + 8.5 H2(g)", "rev-vdW-DF2": 4.86, "r²SCAN+rVV10": 5.64, "optB88-vdW": 4.86, "RPBE": 7.06, "range": "2.20 eV, 39% of their mean size (0.78 eV without RPBE)", "signs": "agree"}, "in_rev-vdW-DF2": {"bonded": "C to 3 Co; N to 2 Co; C to 2 Co", "bonds_to_the_slab_Å": {"C1–Co(s)": [1.87, 1.92, 1.93], "N8–Co(s)": [1.97, 2.13], "C9–Co(s)": [2.07, 2.17]}, "own_bonds_Å": {"C1–N2": 1.31, "N2–C3": 1.33, "C3–C4": 1.49, "C3–N8": 1.37, "N8–C9": 1.42}, "bader_charge_e": -0.97, "bader_charges_e": {"C1": 0.09, "N2": -1.21, "C3": 0.98, "C4": 0.03, "N8": -1.12, "C9": 0.09}, "work_function_eV": {"clean": 5.21, "with_it": 4.27}, "d_band_centre_of_the_bonded_atoms_when_clean_eV": -1.39, "moment_of_the_cell_μB": {"clean": 106.89, "with_it": 104.72}, "largest_move_of_a_slab_atom_Å": 0.14, "wavenumbers_cm-1": "73 129 155 168 218 249 284 294 388 411 420 532 559 600 621 807 963 981 1003 1077 1122 1249 1292 1356 1372 1399 1427 1442 2547 2934 2988 2998 3064", "poses_and_their_eV_above_it_on_the_structures_mesh": [["C to 3 Co; N to 2 Co; C to 2 Co", 0.0], ["C to 3 Co; N to 2 Co; C to 2 Co", 0.04], ["C to 3 Co; N to 1 Co; C to 1 Co", 0.11], ["C to 3 Co; N to 1 Co; C to 1 Co", 0.14], ["C to 3 Co; N to 1 Co; N to 2 Co; C to 1 Co", 0.36]], "structure_Å": "C1 0.00 0.00 1.24; N2 -0.18 0.54 2.42; C3 -0.92 1.61 2.68; C4 -0.90 2.20 4.05; H5 -1.92 2.40 4.41; H6 -0.37 3.17 4.04; H7 -0.39 1.53 4.73; N8 -1.71 2.17 1.70; C9 -2.36 3.43 1.81; H10 -3.49 3.34 1.92; H11 -1.98 4.13 2.56; Co(s) -1.16 -0.83 0.02; Co(s) 1.35 -0.78 0.12; Co(s) 0.17 1.41 -0.07; Co(s) -2.38 1.33 0.05; Co(s) -1.15 3.50 0.13; Co(s) -3.62 3.54 0.05"}, "run_times": ["a search for a fragment's poses with the learned potential PET-MAD (75 atoms): 522 s on 16 vCPUs (AMD EPYC).", "relaxations with a learned potential, and not DFT (75 atoms): 27 s on one shared H100.", "rev-vdW-DF2 relaxation of a slab, 6 runs (64 to 75 atoms): 82 to 808 s each on 16 vCPUs (AMD EPYC, Intel Xeon).", "rev-vdW-DF2 single point on a slab, with a search for lower electronic states, 3 runs (64 to 75 atoms): 125 to 431 s each on 16 vCPUs (AMD EPYC, Intel Xeon).", "r²SCAN+rVV10 single point on a slab, with a search for lower electronic states, 2 runs (64 to 75 atoms): 301 to 1,738 s each on 16 vCPUs (AMD EPYC, Intel Xeon).", "optB88-vdW single point on a slab, with a search for lower electronic states, 2 runs (64 to 75 atoms): 136 to 267 s each on 16 vCPUs (AMD EPYC).", "RPBE single point on a slab, with a search for lower electronic states, 2 runs (64 to 75 atoms): 103 to 106 s each on 16 vCPUs (AMD EPYC).", "rev-vdW-DF2 force constants of an adsorbate by finite differences in the DFT code, 2 runs (75 atoms): 975 to 1,522 s each on 16 vCPUs (AMD EPYC, Intel Xeon)."]}